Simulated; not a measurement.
{"formula": "UPCl10", "space_group": "P-1", "property": "Bader charges", "method": {"name": "r²SCAN+rVV10, with Bader's analysis of the density", "program": "our DFT code", "known_error": "In our tests on over 100 crystals, our DFT code's and VASP's mean charges of an element differed by 0.01 e in the median, and by about 0.3 e at most, in perchlorates, where our DFT code's match a calculation with all the electrons."}, "notes": ["A Bader charge is not an oxidation state: in a salt it's usually smaller, and in an alloy it also counts how the atoms share the space.", "Our own script averages the atoms' charges, and gives any maximum of the density on a bond between two like atoms of a non-metal or metalloid to those atoms.", "The values leave out spin–orbit coupling.", "The remaining notes are on the crystal's structure and ground state.", "A partly filled 5f shell has several states in r²SCAN, and a calculation can end in one that is up to 0.1 eV per atom above the lowest, with another gap and another ranking of the magnetic orders. In our tests against measurement, r²SCAN bound uranium's fluorides and chlorides too strongly, by 0.06 to 0.24 eV per atom, and most at its highest valences.", "The ground state's moments on uranium are the spins alone, without the orbital moments that spin–orbit coupling brings. The real moments on uranium, and their order, may be quite different, or they may vanish.", "r²SCAN puts the filled 5f levels of uranium too high and the empty ones too low, so the real gap may be much wider than r²SCAN's, as it was by 1.5 to 2 eV in our tests of three dioxides.", "With spin–orbit coupling a gap in r²SCAN+rVV10 is usually too narrow, so it needn't be nearer the real one than the gap without.", "r²SCAN+rVV10 can choose the wrong magnetic order, or give one to a crystal that really has none."], "caution": "The crystal's structure or ground state is in some doubt; see the notes after the results.", "values": {"mean_charges_e": {"U": 2.5, "P": 3.0, "Cl": -0.55}, "mean_basin_volumes_Å3": {"U": 17.2, "P": 5.8, "Cl": 30.8}}, "structure": {"cell": {"a": 6.946, "b": 7.313, "c": 13.542, "alpha": 90.06, "beta": 92.1, "gamma": 105.7}, "sites": [["U", "1a", 0, 0, 0], ["U", "1b", 0, 0, 0.5], ["P", "2i", 0.3754, 0.5882, 0.2601], ["Cl", "2i", 0.1239, 0.2968, 0.6071], ["Cl", "2i", 0.1034, 0.0044, 0.1798], ["Cl", "2i", 0.1154, 0.5223, 0.1906], ["Cl", "2i", 0.1391, 0.8069, 0.6246], ["Cl", "2i", 0.2496, 0.319, 0.9777], ["Cl", "2i", 0.2595, 0.8299, 0.9539], ["Cl", "2i", 0.3321, 0.0843, 0.4186], ["Cl", "2i", 0.3382, 0.5816, 0.402], ["Cl", "2i", 0.4723, 0.1597, 0.778], ["Cl", "2i", 0.4799, 0.5946, 0.7762]], "relaxed_in": "r²SCAN+rVV10", "starting_structure": "a calculated one from the Materials Project"}, "ground_state": {"method": "r²SCAN+rVV10", "program": "our DFT code", "energy_above_hull_meV_per_atom": 0, "magnetic_order": "ferromagnetic", "kind_of_order_is_decided_in_this_method": false}, "notes_on_the_results": {"notes": ["The remaining notes are on the crystal's structure and ground state.", "The magnetic order is undecided, since the lowest states are too close to rank with confidence.", "The gap depends on the order: in r²SCAN+rVV10 and on the same k-points, another state, with opposed spins and no net moment, has a gap that is 0.07 eV wider."]}, "run_times": {"this_property": ["Our DFT code, r²SCAN+rVV10 single point with Bader charges (24 atoms, 80 k-points, spin-polarised): 2.4 min on 16 vCPUs (AMD EPYC)."]}}